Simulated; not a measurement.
{"material": "amorphous Si₂₃As₁₀Te₆₇", "family": "selector and phase-change alloys", "design": {"base": "Te", "second": "Si", "second_percent": 23, "third": "As", "third_percent": 10, "fourth": null, "fourth_percent": 0}, "nominal_atomic_percent": {"As": 10.0, "Si": 23.0, "Te": 67.0}, "method": "One cell of this glass, which learned potentials quenched from the melt and DFT then relaxed. One cell's values scatter about the glass's. The melts were cooled under a load, which was chosen to bring six trial glasses near their measured densities. So fast a quench leaves more disorder than a real glass has, and the composition may really crystallise or unmix. VASP then calculated the cells in r²SCAN+rVV10 at one k-point, without spin. A cell counts as relaxed if no force is over 0.15 eV/Å. A learned potential proposes how the ions follow a strain or a field, and directions in which it slides are pinned. That can leave one cell's modulus a fifth too high. The moduli are Voigt's averages, an upper bound. Neighbours are counted within 0.4 Å of the sum of their covalent radii but not across four-membered rings, and their means are over the atoms. The mean bond length averages each kind of bond's median. The formation energy is from the elements' crystals and molecules, whose runs had their own cutoff and k-meshes, with no correction. The electrons' responses are plain r²SCAN's. The spectrum is of independent electrons on a finer mesh, with the empty bands raised by HSE06's shift. Tauc's line is fitted where α is 100,000 to 400,000 per cm. The index is at 1550 nm, from that spectrum alone. The index leaves out the defects' absorption, below the Tauc gap or under 0.25 eV in r²SCAN. A nearly gapless cell's index can be a fifth from the others'.", "check_against_measurements": {"summary": "Against measurements on chalcogenide films and glasses, this method's mean error, and its root-mean-square error in a change, were: density 3% low and 4% (32 cases, and 1 with no value); Young's modulus 14% low and 20% (32 cases); index 7% high and 11% (18 cases); dielectric constant κ 4% high and 24% (8 cases, and 2 with no value); Tauc gap 22% low and 29% (27 cases). Over amorphous materials of all sorts, they were 1% high and 2% for 50 bond lengths, and 1% high and 13% for 53 coordination numbers. Between like materials the Tauc gap did no better than predicting no change. There were too few cases to judge dielectric constant κ. No formation energy or thermal conductivity was compared.", "properties": {"density": {"bar": "met", "least_change_taken_as_resolved": "10%"}, "Young's modulus": {"bar": "missed, with an error in a change of 20%, against a bar of 13% and 44% for predicting no change", "least_change_taken_as_resolved": "22%"}, "refractive index": {"bar": "missed, with an error in a change of 11%, against a bar of 3.5% and 22% for predicting no change", "least_change_taken_as_resolved": "13%"}, "mean bond length": {"bar": "missed, with an error in a change of 2.7% among films, against a bar of 2% and 22% for predicting no change", "least_change_taken_as_resolved": "4%"}, "mean coordination number": {"bar": "missed, with an error in a change of 13% (15% among films), against a bar of 10% and 69% for predicting no change", "least_change_taken_as_resolved": "17%"}}, "failed": {"Tauc gap, between like materials": "an error in a change of 29%, against a bar of 9% and 24% for predicting no change"}}, "atoms_in_the_cell": {"As": 10, "Si": 23, "Te": 67}, "density_g_per_cm3": 4.726, "youngs_modulus_gpa": 17.988, "mean_coordination": 2.56, "mean_bond_length_angstrom": 2.578, "formation_energy_ev_per_atom": 0.046, "refractive_index": 3.437, "tauc_gap_ev": 0.885, "bulk_modulus_gpa": 13.714, "shear_modulus_gpa": 7.019, "hse06_gap_between_levels_at_gamma_ev": 0.309, "failures": ["It gave no response to a field. Its gap in r²SCAN is under 0.25 eV, which is too narrow for a finite field."], "structure_from_the_learned_potential": {"cubic_cell_side_angstrom": 15.177, "positions_angstrom": {"As": [[8.167, 12.003, 6.965], [4.735, 1.556, 6.856], [6.446, 14.367, 0.659], [6.334, 6.111, 11.965], [1.918, 14.459, 4.885], [11.302, 7.872, 2.532], [4.546, 2.062, 9.282], [5.499, 11.698, 13.451], [8.401, 4.655, 11.522], [12.57, 5.043, 11.57]], "Si": [[12.839, 5.954, 5.733], [0.288, 14.363, 11.115], [10.155, 10.38, 9.724], [2.331, 4.085, 13.086], [7.938, 1.68, 7.39], [12.297, 9.813, 6.423], [2.471, 1.373, 6.024], [10.189, 14.053, 14.846], [4.086, 2.217, 15.115], [1.749, 14.846, 9.363], [8.04, 6.335, 1.887], [6.672, 9.817, 10.877], [13.476, 14.005, 1.421], [4.45, 7.937, 8.614], [9.843, 7.76, 4.454], [6.885, 12.064, 0.196], [3.296, 8.323, 5.524], [5.301, 14.251, 2.748], [0.202, 8.479, 14.925], [14.342, 12.395, 8.584], [11.638, 5.559, 2.048], [2.033, 8.441, 2.476], [6.983, 0.006, 6.07]], "Te": [[5.751, 13.335, 7.237], [9.055, 15.066, 12.852], [7.136, 12.233, 11.459], [13.926, 8.214, 5.329], [14.626, 1.049, 1.887], [13.492, 10.135, 14.802], [10.312, 6.401, 10.971], [2.116, 12.89, 0.926], [10.473, 3.527, 8.724], [0.645, 0.711, 13.099], [14.732, 0.456, 4.568], [0.057, 6.97, 1.74], [12.802, 5.508, 15.027], [1.952, 3.634, 0.342], [12.644, 13.883, 14.217], [7.123, 1.657, 9.776], [12.087, 8.986, 8.805], [9.102, 13.869, 5.39], [9.453, 4.276, 2.346], [14.473, 10.506, 10.264], [11.576, 13.714, 3.006], [13.252, 12.129, 6.312], [2.467, 9.549, 0.208], [2.804, 6.473, 12.437], [9.34, 4.234, 13.931], [9.972, 0.392, 1.68], [10.439, 6.251, 6.377], [6.018, 6.043, 0.384], [2.9, 0.064, 2.395], [3.74, 6.856, 3.507], [5.706, 10.466, 1.717], [4.793, 4.017, 5.995], [5.932, 5.976, 9.326], [9.811, 12.732, 8.926], [10.542, 10.672, 12.164], [0.223, 7.492, 12.582], [14.286, 5.9, 9.639], [11.954, 8.384, 13.194], [6.321, 1.066, 3.868], [5.821, 3.484, 1.444], [0.429, 3.113, 11.672], [7.754, 3.856, 6.214], [11.951, 2.632, 10.859], [10.164, 10.201, 5.153], [4.521, 14.159, 14.073], [14.051, 4.443, 7.348], [2.247, 7.247, 7.576], [7.377, 7.345, 4.108], [4.072, 14.851, 10.235], [10.371, 1.065, 7.346], [8.161, 8.979, 8.99], [5.546, 12.099, 4.03], [14.957, 12.132, 2.281], [5.438, 9.152, 6.6], [1.085, 1.749, 8.106], [1.058, 12.114, 11.911], [7.901, 1.947, 14.51], [9.429, 8.043, 0.722], [13.208, 4.436, 3.749], [9.368, 11.723, 0.353], [1.92, 10.12, 4.385], [13.273, 14.341, 9.833], [7.33, 8.417, 12.867], [4.177, 9.627, 10.456], [2.158, 3.406, 4.652], [1.54, 12.884, 7.793], [4.579, 3.037, 12.715]]}}, "structure_relaxed_by_dft": {"cubic_cell_side_angstrom": 15.175, "positions_angstrom": {"As": [[8.12, 11.957, 6.981], [4.726, 1.486, 6.948], [6.393, 14.488, 0.716], [6.457, 6.039, 12.08], [1.857, 14.407, 4.941], [11.334, 7.789, 2.455], [4.46, 2.02, 9.38], [5.428, 11.83, 13.452], [8.586, 4.728, 11.458], [12.631, 5.093, 11.582]], "Si": [[12.819, 6.016, 5.743], [0.224, 14.367, 11.117], [10.164, 10.298, 9.754], [2.269, 4.134, 12.999], [7.896, 1.711, 7.489], [12.247, 9.82, 6.375], [2.482, 1.302, 6.073], [10.206, 14.042, 14.801], [4.064, 2.104, 14.897], [1.685, 14.87, 9.386], [8.059, 6.25, 1.797], [6.634, 9.835, 10.917], [13.463, 14.02, 1.456], [4.424, 7.952, 8.658], [9.835, 7.763, 4.338], [6.813, 12.182, 0.173], [3.347, 8.258, 5.516], [5.302, 14.293, 2.821], [0.254, 8.478, 14.954], [14.287, 12.386, 8.579], [11.665, 5.459, 2.084], [2.114, 8.305, 2.41], [6.999, 0.025, 6.156]], "Te": [[5.77, 13.362, 7.316], [9.149, 15.009, 12.73], [7.198, 12.218, 11.535], [13.905, 8.264, 5.26], [14.586, 1.082, 1.97], [13.548, 10.151, 14.949], [10.446, 6.49, 10.87], [2.074, 13.114, 0.83], [10.357, 3.753, 8.666], [0.6, 0.729, 13.088], [14.691, 0.507, 4.646], [0.138, 6.835, 1.698], [12.829, 5.319, 15.096], [1.949, 3.495, 0.24], [12.676, 13.857, 14.234], [7.062, 1.668, 9.872], [12.125, 8.963, 8.752], [9.132, 13.884, 5.52], [9.439, 4.195, 2.336], [14.543, 10.479, 10.228], [11.508, 13.753, 2.983], [13.177, 12.149, 6.309], [2.557, 9.468, 0.175], [2.743, 6.518, 12.418], [9.519, 4.185, 13.852], [9.977, 0.443, 1.587], [10.391, 6.299, 6.324], [5.994, 5.853, 0.358], [2.909, 0.12, 2.452], [3.754, 6.7, 3.554], [5.694, 10.544, 1.719], [4.765, 4.003, 6.121], [5.72, 5.93, 9.48], [9.775, 12.631, 8.927], [10.532, 10.614, 12.205], [0.161, 7.58, 12.563], [14.421, 5.941, 9.725], [12.082, 8.451, 13.214], [6.381, 1.088, 3.953], [5.845, 3.239, 1.274], [0.364, 3.11, 11.614], [7.72, 3.944, 6.371], [11.978, 2.748, 10.682], [10.122, 10.197, 5.065], [4.48, 14.438, 14.102], [14.02, 4.539, 7.408], [2.245, 7.252, 7.583], [7.363, 7.33, 3.986], [3.98, 14.808, 10.348], [10.358, 1.172, 7.428], [8.139, 8.898, 9.075], [5.634, 12.103, 4.051], [15.022, 12.199, 2.284], [5.48, 9.073, 6.612], [1.096, 1.801, 8.134], [1.112, 12.126, 11.842], [7.982, 1.901, 14.274], [9.509, 7.892, 0.577], [13.165, 4.375, 3.857], [9.29, 11.766, 0.319], [2.054, 10.042, 4.291], [13.191, 14.28, 9.873], [7.089, 8.426, 12.978], [4.145, 9.743, 10.398], [2.295, 3.291, 4.592], [1.469, 12.955, 7.735], [4.564, 3.167, 12.605]]}}, "run_times": ["melt and quench on a learned NEP in LAMMPS, and an anneal on PET-MAD-S 1.6, 6 runs (100 atoms): 1,146 to 1,201 s each on 4 vCPUs (AMD EPYC).", "r²SCAN+rVV10 relaxation in VASP, 6 runs (100 atoms): 626 to 2,996 s each on 16 vCPUs (AMD EPYC, Intel Xeon).", "r²SCAN response to a field in VASP (100 atoms): 3,762 s on 16 vCPUs (AMD EPYC).", "r²SCAN+rVV10 force constants in VASP (100 atoms): 746 s on 16 vCPUs (AMD EPYC).", "r²SCAN+rVV10 elastic constants in VASP, 6 runs (100 atoms): 832 to 1,535 s each on 16 vCPUs (AMD EPYC, Intel Xeon).", "HSE06 levels in VASP, 4 runs (100 atoms): 236 to 1,531 s each on 16 vCPUs (AMD EPYC).", "r²SCAN optical spectrum in VASP, 4 runs (100 atoms): 594 to 1,474 s each on 16 vCPUs (AMD EPYC).", "r²SCAN response to a field in VASP, with no result, 3 runs: 86 to 199 s each on 16 vCPUs (AMD EPYC, Intel Xeon)."]}